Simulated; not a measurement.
{"what": "The least recoil energy that knocks H off a surface, as in sputtering and in the ion step of plasma atomic layer etching", "surface": "bare W(110), then modified (added H: 1 in the cell, or 1.2 per nm²)", "kick": "It's given to the H atom, along the outward normal.", "series": "Other records change the material, its ending, the modifier, its coverage, the kicked atoms or the angle.", "method": "Born–Oppenheimer molecular dynamics in plane-wave PAW DFT, with r²SCAN in VASP, a cutoff of 400 eV and no dipole correction. It has a shifted 2×2 mesh, Gaussian smearing of 0.2 eV, whose free energy it follows, and the PAW files H and W.", "search": "The kicked atoms are given one common velocity, and the rest start still, at 0 K. Velocity Verlet moves them on VASP's forces, with no thermostat and a time step that keeps each move under about 0.1 Å. As bonds stretch, the electrons are solved again from spin-polarised starts, and a lower state is taken. A trial near the threshold then goes back to about where that state became the lower. The energy that it still gains is added to the outward motion of the kicked atoms and their ligands. A trial ends once the leading atom has turned back, or has come clear, with whatever it carries, by 2.5 Å more than the covalent radii's sum and at least 4 Å, or by 0.8 Å less once it's over the whole slab and pulled by under 0.2 eV/Å. One that does neither in 1.6 ps or 700 steps, or that nears the slab's next image, counts as not leaving. One that is clear counts as leaving if it has energy to spare. That is its kinetic energy along the normal, less the binding that remains and the numerical drift of the total energy, of which a hot molecule, or one with atoms that weren't kicked, is charged only its rise's share. The binding comes from the slab and the fragment calculated apart, each neutral and as it stands. Kicks are tried until one that takes it off and one that doesn't lie within 6%. That assumes that a stronger kick never does less, which can fail where the atom runs into others or can take them with it. Where that seemed likely, a weaker kick was tried too.", "limits": "This is one site and one direction, and counts only the first flight. What leaves is taken to be neutral, and the electrons stay in their lowest state that was found. Their total spin is free to change, which a real flight may be too quick for, and would then cost more. There are no vibrations, which would spread the threshold, and no spin–orbit coupling, which would lower it for a heavy open-shell atom. It isn't the ion energy at which sputtering begins, since an ion passes on only part of its energy, and that has to be turned outwards.", "check_against_measurements": "Three thresholds in r²SCAN were checked against electron-beam damage. A threshold's largest part is the energy to free an atom, which was checked by 24 elements' cohesive energies, without zero-point or spin–orbit terms. In r²SCAN those are a mean of 0.36 eV (6%) off, and the differences between elements 0.51 eV (25%), of which 94% have the right sign. The three thresholds meet the marks that were set beforehand, but those differences miss theirs, of 20%, so a comparison between elemental solids is rough. Its bonds to other elements weren't checked.", "slab": "W₆₀H, over 85 Å². The slab was cut from the bulk crystal, with 5 atomic layers. The lowest 2 are held at the bulk's places. The modified layer is the lowest, in r²SCAN+rVV10 in our DFT code, of those that learned potentials proposed after 7,212 trial structures. A plasma leaves a layer that is less ordered, and often thicker. Its lattice is r²SCAN+rVV10's, from our DFT code. Its free atoms were relaxed in r²SCAN in VASP, to a largest force of 0.03 eV/Å.", "threshold_in_r²SCAN": {"eV": 3.19, "between_eV": [3.105, 3.276], "found": "as the middle of those two kicks, to within 2.7%", "the_H_leaves_just_above_it_as": "H", "ratio_to_the_frozen_removal_energy": 1.01}, "the_kicked_atoms": {"about": "In r²SCAN, before the kick. Bonds are judged by distance, up to 1.25 times the covalent radii's sum, but none is counted between a compound's cations, and only one for an H on a non-metal. Bader's charges scatter by about 0.1 e between like atoms.", "kicked_mass_Da": 1.0, "depth_of_the_H_under_the_highest_atom_Å": 0.0, "bonds_to_the_rest_Å": {"H–W": [1.92, 2.04, 2.06]}, "Bader_charges_e": {"the_kicked_H": -0.44, "mean_of_the_atoms_that_hold_it": {"W": 0.07}}}, "frozen_removal_energy": {"about": "The energy to take the kicked atoms far away with every atom frozen, theirs and the slab's, as single points on the r²SCAN structure. The slab and the free atoms are each neutral, and each the lowest that a few starting spins led to. The other methods start from r²SCAN's electronic states, and only rVV10 has long-range dispersion. Nothing relaxes, so it's more than a desorption energy.", "eV": {"r²SCAN": 3.16, "r²SCAN+rVV10": 3.2, "PBEsol": 3.22, "RPBE": 2.88}, "the_methods": "agree that it costs energy", "spread_eV": 0.34, "spread_%_of_r²SCAN's": 10.8, "moments_in_r²SCAN_μB": {"free H": 1, "the slab that is left": 0.06}}, "trials_in_r²SCAN": [{"kick_eV": 3.105, "outcome": "the H turned back", "after_fs": 46, "steps_calculated": 43, "highest_rise_Å": 2.54, "gained_by_changes_of_spin_state_eV": 0.01, "drift_of_the_total_energy_%_of_the_kick": -0.4}, {"kick_eV": 3.276, "outcome": "H leaves", "after_fs": 21, "steps_calculated": 34, "highest_rise_Å": 2.59, "kinetic_energy_along_the_normal_eV": 0.17, "binding_that_remains_eV": 0.1, "spare_eV": 0.08, "gained_by_changes_of_spin_state_eV": 0.01, "drift_of_the_total_energy_%_of_the_kick": -0.3}, {"kick_eV": 4.728, "outcome": "H leaves", "after_fs": 11, "steps_calculated": 33, "highest_rise_Å": 2.58, "kinetic_energy_along_the_normal_eV": 1.63, "binding_that_remains_eV": 0.1, "spare_eV": 1.55, "gained_by_changes_of_spin_state_eV": 0.02, "drift_of_the_total_energy_%_of_the_kick": -0.2}], "the_slowest_flight_that_left": {"about": "In r²SCAN, after the kick of 3.276 eV. The rise, the kinetic energy and the pull are along the normal, for the centre of mass of the kicked atoms with any ligands that hung on them, less any that have broken away. Their moment is that within the PAW spheres, which hold only part of it.", "columns": ["fs", "rise_Å", "kinetic_energy_eV", "the_cell's_potential_energy_eV", "pull_back_eV_per_Å", "moment_μB"], "rows": [[2.21, 0.54, 2.74, 0.54, 1.73, 0.0], [4.79, 1.07, 1.7, 1.56, 2.01, 0.0], [8.27, 1.58, 0.75, 2.51, 1.64, 0.0], [12.52, 2.01, 0.37, 2.86, 0.59, 0.32], [19.65, 2.51, 0.18, 3.05, 0.23, 0.36]], "hardest_pull_eV_per_Å": 2.03, "at_a_rise_of_Å": 0.98, "as_H_comes_clear": {"angle_from_the_normal_deg": 23, "kinetic_energy_of_its_sideways_motion_eV": 0.03, "kinetic_energy_of_the_slab_eV": 0.01, "largest_move_of_an_atom_of_the_slab_Å": 0.01}}, "least_energy_of_a_particle_that_could_give_the_kick": {"about": "By the kinematics of one elastic head-on collision, from the r²SCAN threshold. They hold only for one direct hit from behind the atom, as by an electron that has crossed a thin foil, and aren't thresholds for a plasma's ions.", "an_ion_eV": {"He": 4.96, "Ne": 17.6, "Ar": 33.2, "Kr": 67.9, "Xe": 105.0}, "an_electron_keV": 1.47}, "tests_of_the_method": {"The frozen removal energy in r²SCAN on a shifted 4×4 mesh": {"eV": 3.17, "difference_eV": 0.01, "difference_%": 0.2}}, "structure": {"about": "In Å, with atoms counted from 0.", "cell": [[10.485, 0.0, 0.0], [-3.813, 8.088, 0.0], [0.0, 0.0, 24.0]], "symbols": ["W", "W", "W", "W", "W", "W", "W", "W", "W", "W", "W", "W", "W", "W", "W", "W", "W", "W", "W", "W", "W", "W", "W", "W", "W", "W", "W", "W", "W", "W", "W", "W", "W", "W", "W", "W", "W", "W", "W", "W", "W", "W", "W", "W", "W", "W", "W", "W", "W", "W", "W", "W", "W", "W", "W", "W", "W", "W", "W", "W", "H"], "positions": [[-0.477, 4.718, 2.0], [0.0, 7.414, 2.0], [1.43, 0.674, 2.0], [1.906, 3.37, 2.0], [2.383, 6.066, 2.0], [4.289, 2.022, 2.0], [4.766, 4.718, 2.0], [5.242, 7.414, 2.0], [6.672, 0.674, 2.0], [7.149, 3.37, 2.0], [-2.86, 6.066, 2.0], [-0.953, 2.022, 2.0], [0.953, 5.392, 4.235], [5.242, 0.0, 4.235], [2.86, 1.348, 4.235], [3.336, 4.044, 4.235], [3.813, 6.74, 4.235], [5.719, 2.696, 4.235], [6.196, 5.392, 4.235], [0.0, 0.0, 4.235], [8.102, 1.348, 4.235], [-1.906, 4.044, 4.235], [-1.43, 6.74, 4.235], [0.477, 2.696, 4.235], [2.382, 6.065, 6.468], [6.672, 0.673, 6.466], [4.288, 2.022, 6.467], [4.768, 4.72, 6.465], [5.241, 7.414, 6.467], [7.148, 3.37, 6.468], [-2.857, 6.067, 6.468], [1.428, 0.673, 6.467], [-0.953, 2.023, 6.47], [-0.477, 4.716, 6.469], [0.0, 7.414, 6.467], [1.908, 3.369, 6.471], [3.811, 6.738, 8.702], [8.104, 1.345, 8.702], [5.717, 2.694, 8.701], [6.196, 5.394, 8.703], [-0.005, -0.002, 8.707], [-1.908, 4.044, 8.707], [-1.428, 6.74, 8.7], [2.861, 1.344, 8.705], [0.479, 2.694, 8.709], [0.95, 5.394, 8.707], [5.244, 0.002, 8.703], [3.341, 4.04, 8.703], [5.249, 7.417, 10.855], [-0.944, 2.013, 10.867], [7.14, 3.369, 10.845], [-2.855, 6.06, 10.85], [1.445, 0.638, 10.848], [-0.486, 4.731, 10.862], [0.007, 7.401, 10.856], [4.278, 2.017, 10.853], [1.922, 3.354, 10.859], [2.378, 6.081, 10.841], [6.69, 0.682, 10.843], [4.759, 4.713, 10.839], [0.181, 3.309, 11.966]], "held_atoms": [0, 1, 2, 3, 4, 5, 6, 7, 8, 9, 10, 11, 12, 13, 14, 15, 16, 17, 18, 19, 20, 21, 22, 23], "kicked_atoms": [60], "direction_of_the_kick": [0, 0, 1], "moves_of_over_0.2_Å_by_the_end_of_the_trial_at_3.276_eV": {"H 60": [-0.2, 0.32, 2.59]}}, "run_times": ["r²SCAN relaxation in VASP (61 atoms): 630 s on 32 vCPUs (AMD EPYC).", "single point in VASP (r²SCAN), 6 runs (60 to 61 atoms): 187 to 1,198 s each on 32 vCPUs (AMD EPYC, Intel Xeon).", "single points of a free atom or molecule in VASP, in several spin states (r²SCAN) (1 atoms): 19 s on 16 vCPUs (Intel Xeon).", "a leg of a r²SCAN trajectory in VASP, 3 runs (61 atoms): 2,316 to 4,387 s each on 32 vCPUs (AMD EPYC, Intel Xeon).", "single points in VASP (r²SCAN, r²SCAN+rVV10, PBEsol, RPBE), 2 runs (60 to 61 atoms): 282 to 353 s each on 32 vCPUs (AMD EPYC).", "single points of a free atom or molecule in VASP, in several spin states (r²SCAN, r²SCAN+rVV10, PBEsol, RPBE) (1 atoms): 44 s on 16 vCPUs (Intel Xeon).", "r²SCAN single point in VASP, with Bader's charges by critic2 (61 atoms): 196 s on 32 vCPUs (Intel Xeon)."]}